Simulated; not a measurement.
{"material": "amorphous In₅₁Zn₄₉ oxide", "family": "amorphous oxide semiconductors", "design": {"base": "Zn", "second": "In", "second_percent": 51, "third": null, "third_percent": 0, "fourth": null, "fourth_percent": 0}, "nominal_atomic_percent": {"In": 22.62, "O": 55.65, "Zn": 21.73}, "method": "One cell of this glass, which learned potentials quenched from the melt and DFT then relaxed. One cell's values scatter about the glass's. Springs kept the hot anions from pairing. So fast a quench leaves more disorder than a real glass has, and the composition may really crystallise or unmix. VASP then calculated the cells in r²SCAN+rVV10 at one k-point, without spin. A cell counts as relaxed if no force is over 0.15 eV/Å. A learned potential proposes how the ions follow a strain or a field, and directions in which it slides are pinned. That can leave one cell's modulus a fifth too high. The moduli are Voigt's averages, an upper bound. Neighbours are counted within 1.32 times the cation's usual distance to its three nearest anions, and their means are over the cations. The mean bond length averages each kind of bond's median. The formation energy is from the elements' crystals and molecules, whose runs had their own cutoff and k-meshes, with no correction. The electrons' responses are plain r²SCAN's. ε∞ is from our DFT code, by perturbation theory on a 3×3×3 mesh, with the cells as VASP had relaxed them. The ions' part of κ is VASP's, with Born charges from a finite field at one k-point. The spectrum is VASP's, of independent electrons on a 3×3×3 mesh, with the empty bands raised by HSE06's shift. Tauc's line is fitted where α is 30,000 to 200,000 per cm, and no gap is given where it ends well below the cells' lowest transitions. The index is at 633 nm, from our DFT code's ε∞, with that spectrum's dispersion.", "check_against_measurements": {"summary": "Against measurements on dense films and bulk glasses of oxides and oxynitrides, this method's mean error, and its root-mean-square error in a change, were: density 1% low and 5% (45 cases); Young's modulus 18% low and 21% (29 cases); index 1% high and 3% (34 cases); dielectric constant κ 3% low and 37% (76 cases); Tauc gap 13% low and 23% (31 cases, and 1 with no value). Over amorphous materials of all sorts, they were 1% high and 2% for 50 bond lengths, and 1% high and 13% for 53 coordination numbers. No formation energy or thermal conductivity was compared. Those cases had ε∞ from VASP's finite field at one k-point, so the index and κ with our DFT code's ε∞ haven't been compared with measurements.", "properties": {"density": {"bar": "met", "least_change_taken_as_resolved": "12%"}, "Young's modulus": {"bar": "missed, with an error in a change of 21% (23% among films), against a bar of 11% and 64% for predicting no change", "least_change_taken_as_resolved": "26%"}, "refractive index": {"bar": "missed, with an error in a change of 4.1% among films, against a bar of 3.5% and 19% for predicting no change", "least_change_taken_as_resolved": "7%"}, "dielectric constant κ": {"bar": "missed, with an error in a change of 37% (45% among films), against a bar of 15% and 90% for predicting no change", "least_change_taken_as_resolved": "57%"}, "mean bond length": {"bar": "missed, with an error in a change of 2.7% among films, against a bar of 2% and 22% for predicting no change", "least_change_taken_as_resolved": "4%"}, "mean coordination number": {"bar": "missed, with an error in a change of 13% (15% among films), against a bar of 10% and 69% for predicting no change", "least_change_taken_as_resolved": "17%"}}}, "atoms_in_the_cell": {"In": 22, "O": 54, "Zn": 21}, "density_g_per_cm3": 6.283, "youngs_modulus_gpa": 94.559, "mean_coordination": 4.744, "mean_bond_length_angstrom": 2.081, "formation_energy_ev_per_atom": -1.662, "static_dielectric_constant": 15.337, "refractive_index": 2.271, "bulk_modulus_gpa": 95.751, "shear_modulus_gpa": 35.405, "electronic_dielectric_constant": 4.579, "hse06_gap_between_levels_at_gamma_ev": 2.02, "failures": [], "structure_from_the_learned_potential": {"cubic_cell_side_angstrom": 10.834, "positions_angstrom": {"In": [[3.908, 10.515, 6.693], [6.843, 0.362, 7.615], [10.544, 3.517, 4.906], [0.669, 10.479, 6.087], [7.837, 9.047, 0.166], [2.351, 4.898, 10.235], [4.558, 3.02, 7.61], [5.046, 6.731, 6.967], [7.489, 3.605, 9.742], [8.511, 0.17, 4.894], [8.089, 6.239, 5.098], [9.511, 8.644, 3.078], [2.505, 7.984, 4.043], [8.814, 0.973, 1.626], [1.995, 7.985, 8.476], [10.789, 3.324, 0.807], [0.027, 5.907, 2.531], [3.389, 8.093, 1.041], [2.098, 5.129, 6.425], [0.792, 10.222, 0.482], [1.697, 1.585, 8.976], [9.457, 9.331, 8.25]], "O": [[0.681, 1.709, 5.335], [2.141, 9.392, 2.167], [8.035, 1.972, 8.418], [8.503, 4.096, 5.332], [2.942, 3.297, 8.881], [6.62, 7.503, 0.737], [6.539, 2.351, 2.929], [6.176, 6.894, 8.7], [9.175, 1.653, 3.586], [2.113, 3.681, 1.142], [10.09, 4.024, 2.818], [4.118, 1.881, 5.83], [0.13, 1.271, 1.43], [6.074, 6.999, 5.208], [4.905, 0.923, 8.374], [1.548, 5.898, 8.518], [7.312, 9.646, 8.922], [4.436, 7.903, 3.146], [8.877, 4.997, 9.105], [10.573, 10.095, 4.185], [10.571, 10.792, 9.482], [2.375, 1.467, 3.113], [1.383, 8.306, 10.474], [4.094, 4.936, 6.654], [7.098, 1.504, 5.816], [1.882, 7.077, 5.777], [0.375, 5.382, 0.31], [5.105, 10.78, 3.559], [7.337, 5.475, 3.259], [1.804, 4.143, 4.505], [4.545, 4.596, 2.901], [2.418, 0.648, 10.672], [7.739, 9.367, 3.874], [6.347, 3.958, 7.956], [9.148, 7.888, 9.696], [7.178, 0.081, 0.778], [9.62, 9.762, 1.286], [0.402, 8.671, 7.313], [4.756, 1.862, 0.767], [3.909, 8.382, 7.784], [4.534, 9.389, 10.631], [9.363, 10.738, 6.751], [3.724, 6.378, 10.714], [0.203, 2.952, 9.43], [8.833, 2.593, 0.264], [0.048, 4.826, 6.557], [1.973, 6.556, 2.578], [10.019, 6.929, 4.267], [6.536, 4.655, 0.425], [5.798, 9.83, 6.261], [2.082, 0.193, 7.556], [2.594, 9.864, 5.086], [9.419, 7.076, 1.576], [8.833, 7.211, 6.794]], "Zn": [[5.487, 8.723, 9.128], [5.608, 1.641, 4.534], [2.554, 2.352, 4.833], [5.851, 9.046, 4.372], [7.684, 6.093, 1.485], [2.693, 4.69, 2.796], [5.5, 3.5, 1.674], [10.725, 7.065, 6.163], [3.218, 10.597, 3.301], [8.108, 6.609, 8.49], [5.607, 6.209, 10.482], [7.975, 3.524, 3.451], [2.87, 1.921, 1.304], [4.407, 0.446, 10.241], [7.698, 3.152, 6.789], [5.391, 6.166, 3.481], [5.79, 0.636, 1.917], [10.623, 4.674, 8.484], [0.431, 0.97, 3.372], [9.567, 1.549, 9.432], [10.572, 7.127, 10.689]]}}, "structure_relaxed_by_dft": {"cubic_cell_side_angstrom": 10.797, "positions_angstrom": {"In": [[3.914, 10.475, 6.658], [6.847, 0.356, 7.581], [10.493, 3.495, 4.889], [0.668, 10.443, 6.078], [7.815, 9.017, 0.171], [2.337, 4.878, 10.188], [4.557, 3.007, 7.574], [5.008, 6.714, 6.936], [7.451, 3.576, 9.719], [8.46, 0.177, 4.879], [8.062, 6.249, 5.088], [9.494, 8.614, 3.072], [2.481, 7.957, 4.039], [8.765, 0.987, 1.645], [1.999, 7.985, 8.442], [10.749, 3.307, 0.795], [0.034, 5.883, 2.524], [3.364, 8.056, 1.048], [2.097, 5.088, 6.422], [0.782, 10.183, 0.477], [1.679, 1.572, 8.922], [9.402, 9.256, 8.196]], "O": [[0.687, 1.708, 5.37], [2.102, 9.362, 2.166], [8.006, 1.972, 8.385], [8.472, 4.11, 5.316], [2.913, 3.296, 8.808], [6.593, 7.483, 0.746], [6.562, 2.322, 2.895], [6.133, 6.868, 8.667], [9.178, 1.659, 3.605], [2.112, 3.664, 1.127], [10.033, 4.009, 2.802], [4.107, 1.862, 5.805], [0.129, 1.27, 1.424], [6.048, 6.984, 5.189], [4.903, 0.924, 8.334], [1.548, 5.893, 8.482], [7.283, 9.606, 8.895], [4.412, 7.874, 3.124], [8.841, 4.975, 9.109], [10.54, 10.06, 4.185], [10.531, 10.728, 9.434], [2.362, 1.479, 3.11], [1.39, 8.275, 10.442], [4.096, 4.903, 6.606], [7.063, 1.524, 5.793], [1.942, 7.043, 5.787], [0.372, 5.354, 0.307], [5.081, 10.742, 3.537], [7.324, 5.485, 3.248], [1.775, 4.135, 4.482], [4.54, 4.556, 2.91], [2.401, 0.642, 10.622], [7.712, 9.333, 3.844], [6.321, 3.969, 7.947], [9.108, 7.848, 9.67], [7.152, 0.087, 0.753], [9.583, 9.742, 1.29], [0.399, 8.634, 7.275], [4.738, 1.858, 0.752], [3.91, 8.381, 7.751], [4.507, 9.354, 10.614], [9.301, 10.703, 6.738], [3.703, 6.348, 10.678], [0.197, 2.937, 9.389], [8.793, 2.582, 0.268], [0.038, 4.821, 6.531], [1.977, 6.533, 2.563], [10.009, 6.904, 4.268], [6.527, 4.643, 0.436], [5.809, 9.802, 6.222], [2.091, 0.141, 7.554], [2.584, 9.832, 5.072], [9.397, 7.061, 1.574], [8.791, 7.219, 6.789]], "Zn": [[5.469, 8.701, 9.104], [5.591, 1.641, 4.498], [2.544, 2.354, 4.83], [5.826, 8.997, 4.339], [7.681, 6.061, 1.456], [2.688, 4.657, 2.784], [5.485, 3.477, 1.663], [10.707, 7.022, 6.158], [3.197, 10.566, 3.284], [8.055, 6.57, 8.475], [5.584, 6.188, 10.453], [7.953, 3.548, 3.424], [2.851, 1.899, 1.293], [4.385, 0.439, 10.186], [7.676, 3.165, 6.769], [5.378, 6.144, 3.466], [5.76, 0.612, 1.892], [10.573, 4.665, 8.456], [0.431, 0.965, 3.365], [9.526, 1.52, 9.4], [10.545, 7.095, 10.639]]}}, "run_times": ["melt and quench on the learned potential PET-MAD-S 1.6, 3 runs (97 atoms): 8,099 to 8,819 s each on 4 vCPUs (AMD EPYC).", "r²SCAN response to a field in our DFT code, 4 runs (97 to 99 atoms): 25 to 34 s each on one H100."]}